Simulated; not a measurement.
{"formula": "Ba4SmRu3O12", "space_group": "Cm", "property": "effective masses", "method": {"name": "r²SCAN without spin–orbit coupling or phonons, as the bare bands' conductivity masses, averaged over each edge's carriers at 300 K", "program": "Our DFT code and BoltzTraP2 26.3.1"}, "notes": ["A carrier's mass is the harmonic mean over directions.", "The distance to the next band is the least at one k-point, among the states within 0.1 eV of the edge.", "Real 4f levels, which are left out, can lie within the gap, and then take the place of a band edge.", "The moments are held in their order, which a real crystal may have lost at 300 K. Another order, even of nearly the same energy, can halve or double a heavy mass.", "Values are capped at 50 mₑ. A heavier mass is only rough, and the interpolation's noise can make it far too light.", "The remaining notes are on the crystal's structure and ground state.", "The crystal's structure is within 0.1 Å of space group C2/m.", "Sm is calculated as trivalent, with its 4f electrons held in the core, so their moment and levels are left out. Its PAW file is pslibrary's, regenerated with an added f projector that was set by agreement with VASP.", "Sm's empty 4f level may really lie below the conduction band, and narrow the gap.", "r²SCAN can choose the wrong magnetic order, or give one to a crystal that really has none."], "caution": "Some of these results are doubtful; see the notes after them.", "structure": {"cell": {"a": 10.229, "b": 5.937, "c": 29.368, "beta": 91.97}, "sites": [["Ba", "2a", 0, 0, 0], ["Ba", "2a", 0.0006, 0, 0.7379], ["Ba", "2a", 0.0041, 0, 0.5872], ["Ba", "2a", 0.3273, 0, 0.8185], ["Ba", "2a", 0.3309, 0, 0.4059], ["Ba", "2a", 0.3334, 0, 0.6667], ["Ba", "2a", 0.3372, 0, 0.254], ["Ba", "2a", 0.6603, 0, 0.4853], ["Ba", "2a", 0.6636, 0, 0.3346], ["Ba", "2a", 0.6672, 0, 0.0712], ["Ba", "2a", 0.6709, 0, 0.9205], ["Ba", "2a", 0.9937, 0, 0.1519], ["Sm", "2a", 0.3322, 0, 0.5362], ["Sm", "2a", 0.6655, 0, 0.2029], ["Sm", "2a", 0.9993, 0, 0.8695], ["Ru", "2a", 0.0076, 0, 0.2836], ["Ru", "2a", 0.3233, 0, 0.1221], ["Ru", "2a", 0.3328, 0, 0.0358], ["Ru", "2a", 0.3414, 0, 0.9504], ["Ru", "2a", 0.657, 0, 0.7888], ["Ru", "2a", 0.6662, 0, 0.7024], ["Ru", "2a", 0.6744, 0, 0.6171], ["Ru", "2a", 0.99, 0, 0.4552], ["Ru", "2a", 0.9982, 0, 0.3699], ["O", "2a", 0.1349, 0, 0.4982], ["O", "2a", 0.1548, 0, 0.3322], ["O", "2a", 0.1762, 0, 0.0734], ["O", "2a", 0.1968, 0, 0.9073], ["O", "2a", 0.4674, 0, 0.1652], ["O", "2a", 0.4915, 0, 0.9989], ["O", "2a", 0.5096, 0, 0.7401], ["O", "2a", 0.5296, 0, 0.5741], ["O", "2a", 0.8014, 0, 0.8318], ["O", "2a", 0.8247, 0, 0.6655], ["O", "2a", 0.8396, 0, 0.4068], ["O", "2a", 0.8635, 0, 0.2404], ["O", "4b", 0.0687, 0.2659, 0.8206], ["O", "4b", 0.0748, 0.2321, 0.4144], ["O", "4b", 0.0896, 0.268, 0.6579], ["O", "4b", 0.096, 0.2341, 0.2517], ["O", "4b", 0.2349, 0.2342, 0.1539], ["O", "4b", 0.2394, 0.2678, 0.7477], ["O", "4b", 0.2564, 0.2319, 0.9912], ["O", "4b", 0.2626, 0.2653, 0.5853], ["O", "4b", 0.4018, 0.2652, 0.487], ["O", "4b", 0.4059, 0.2321, 0.0811], ["O", "4b", 0.4251, 0.2679, 0.3246], ["O", "4b", 0.4297, 0.2349, 0.9187]], "relaxed_in": "r²SCAN", "starting_structure": "a calculated one from the Materials Project"}, "values": {"electron_mass_mₑ": 4.1, "electron_masses_by_direction_mₑ": {"along b": 1.4, "at 9° from [10−1]": "over 50", "at 28° from the normal to the bc plane": "over 50"}, "electron_density_of_states_mass_mₑ": 3.9, "effective_density_of_conduction_states_at_300_K_per_cm3": 1.9e+20, "distance_to_the_next_conduction_band_of_its_spin_eV": 0.03, "hole_mass_mₑ": 13, "hole_masses_by_direction_mₑ": {"along b": 4.5, "along a": "over 50", "normal to the ab plane": "over 50"}, "hole_density_of_states_mass_mₑ": 6.6, "effective_density_of_valence_states_at_300_K_per_cm3": 4.2e+20, "distance_to_the_next_valence_band_of_its_spin_eV": 0.02}, "ground_state": {"method": "r²SCAN", "program": "our DFT code", "energy_above_hull_meV_per_atom": 4, "magnetic_order_without_4f_moments": "antiferromagnetic"}, "notes_on_the_results": {"notes": ["Electrons: 1.37 mₑ along b, 330 at 9° from [10−1] and 720 at 28° from the normal to the bc plane, with a harmonic mean of 4.10. Their density-of-states mass, with all bands and valleys, is 3.85 mₑ. At the edge's own wavevector, the next band of its spin lies 0.06 eV higher. Among the states within 0.1 eV of the edge, that vertical distance falls to about 0.03 eV.", "Holes: 4.54 mₑ along b, 230 along a and 9600 normal to the ab plane, with a harmonic mean of 13.3. Their density-of-states mass, with all bands and valleys, is 6.55 mₑ. At the edge's own wavevector, the next band of its spin lies 0.03 eV lower. Among the states within 0.1 eV of the edge, that vertical distance falls to about 0.02 eV.", "The magnetic cell is twice as large as the crystal's primitive cell. That folds the bands, so the next band can be the same one, brought from another wavevector.", "The remaining notes are on the crystal's structure and ground state.", "The crystal's relaxation began in space group C2/m with 60 atoms in the primitive cell, and didn't keep that symmetry.", "Without a U, the gap in r²SCAN of a compound with moments on an open d shell can be several times too narrow.", "The ground state leaves out spin–orbit coupling, which is strong on Ru, and can change or remove the moments, and with them the order and any gap."], "on_the_method": {"known_error": "We have no test on magnets or on bands as narrow as its electrons' and holes', whose masses depend strongly on the functional, and whose real carriers often hop as small polarons."}}, "run_times": {"this_property": ["Our DFT code, r²SCAN single point with band energies, 12 runs (120 atoms, 48 k-points, spin-polarised): from 18 min (bands at 21 k-points) to 66 min (bands at 79 k-points) on 16 vCPUs (Intel Xeon), summing to 9.9 h.", "BoltzTraP2, band interpolation and Boltzmann transport (120 atoms, 54 bands, 317 irreducible k-points): 8 s on 4 vCPUs (AMD EPYC).", "Together these used 158 vCPU-hours."]}}